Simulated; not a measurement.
{"formula": "Sr2MnRh4Sb3", "space_group": "P-4m2", "property": "electric field gradients and quadrupole couplings", "method": {"name": "r²SCAN", "program": "dft", "known_error": "In our tests on 74 crystals, none a known magnet or with a U, 83 quadrupole couplings lay typically 10% from the measured ones, but small ones can be far off, and in four salts with nearly degenerate d orbitals Fe's Mössbauer splittings were mostly 1.6 to 3 times too large."}, "notes": ["The gradients are for atoms at rest. Vzz is the tensor's principal value of largest size. A coupling is the size of eQVzz/h, for the isotope's tabulated quadrupole moment Q (Stone, IAEA, INDC(NDS)-0833, 2021). A site's number counts its element's sites in the structure's order.", "Spin–orbit coupling is left out, which can move the gradients at and beside Sb. In our tests it moved some heavy elements' by next to nothing, and Bi's in Bi₂Se₃ by over half.", "The gradients are those of the magnetic state, whose order, uneven filling of the orbitals or slight distortion can give a site a gradient or an asymmetry that the structure's symmetry forbids. Where it makes a site's atoms differ, the largest is given. An NQR line leaves out the hyperfine field of that order, which would split it.", "The remaining notes are on the crystal's structure and ground state.", "r²SCAN can give a metal moments that are too large, or that the real one lacks, and can choose the wrong order."], "caution": "Some of these results are doubtful; see the notes after them.", "structure": {"cell": {"a": 4.421, "c": 10.858}, "sites": [["Sr", "2g", 0, 0.5, 0.2471], ["Mn", "1a", 0, 0, 0], ["Rh", "1c", 0.5, 0.5, 0.5], ["Rh", "1d", 0, 0, 0.5], ["Rh", "2g", 0, 0.5, 0.8738], ["Sb", "1b", 0.5, 0.5, 0], ["Sb", "2g", 0, 0.5, 0.6334]], "relaxed_in": "r²SCAN", "starting_structure": "a calculated one from the Alexandria database"}, "values": {"sites": {"Sr": {"Vzz_1e21_V_per_m2": 1.27, "asymmetry": 0.13, "isotope": "87Sr", "quadrupole_coupling_size_MHz": 9.39, "highest_NQR_line_MHz": 1.56}, "Mn": {"Vzz_1e21_V_per_m2": 2.58, "asymmetry": 0.0, "isotope": "55Mn", "quadrupole_coupling_size_MHz": 20.6, "highest_NQR_line_MHz": 6.18}, "Rh1": {"Vzz_1e21_V_per_m2": -2.22, "asymmetry": 0.0}, "Rh2": {"Vzz_1e21_V_per_m2": -0.76, "asymmetry": 0.0}, "Rh3": {"Vzz_1e21_V_per_m2": 8.32, "asymmetry": 0.65}, "Sb1": {"Vzz_1e21_V_per_m2": -6.21, "asymmetry": 0.0, "Vzz_axis": "along c", "isotope": "121Sb", "quadrupole_coupling_size_MHz": 81.5, "highest_NQR_line_MHz": 24.4}, "Sb2": {"Vzz_1e21_V_per_m2": -6.77, "asymmetry": 0.39, "Vzz_axis": "along c (towards a neighbouring Rh)", "isotope": "121Sb", "quadrupole_coupling_size_MHz": 88.9, "highest_NQR_line_MHz": 25.9}}}, "ground_state": {"method": "r²SCAN", "program": "dft", "energy_above_hull_meV_per_atom": 3, "magnetic_order": "antiferromagnetic"}, "notes_on_the_results": {"notes": ["By Löwdin's projections, Sb1's p orbital along the axis of Vzz holds 1.21 electrons, and the two across it 1.19 each on average; Sb2's p orbital along the axis of Vzz holds 1.15 electrons, and the two across it 1.13 each on average. These counts move charge from anions to cations, so they compare only between sites with like neighbours, and to about 0.03 electron. In our tests an imbalance of under 0.2 electron followed the gradient poorly.", "At Sr, Mn, Rh1, Rh2 and Rh3, a coarser mesh of k-points may change the gradient by up to a quarter, or by 0.04 × 10²¹ V/m² where it is small."]}, "run_times": {"this_property": ["r²SCAN single point with electric field gradients, 2 runs (20 atoms, spin-polarised): 43 s (243 k-points) and 83 s (512 k-points) on 16 vCPUs (AMD EPYC).", "r²SCAN single point (20 atoms, 243 k-points, spin-polarised): 56 s on 16 vCPUs (AMD EPYC).", "Together these used 49 vCPU-minutes."]}}